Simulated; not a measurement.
{"formula": "Ge2TeSe", "space_group": "R3m", "property": "self-trapping of a carrier as a small polaron", "of": {"carrier": "hole"}, "method": {"name": "r²SCAN+rVV10 supercell at one k-point, searched from several distortions in PBEsol, with the carrier's self-interaction avoided by taking its energy from an orbital of the distorted, neutral cell and its forces from a run with a twentieth of it", "program": "VASP 6.6.1, with our DFT code for the permittivities", "known_error": "In 34 cases in oxides and halides, of which only three were free holes, it agreed with measurement on whether a carrier traps itself."}, "notes": ["A starting distortion around a single atom was calculated for Se, Ge and Te.", "The values leave out spin–orbit coupling.", "The remaining notes are on the crystal's structure and ground state.", "With spin–orbit coupling a gap in r²SCAN+rVV10 is usually too narrow, so it needn't be nearer the real one than the gap without."], "caution": "The crystal's structure or ground state is in some doubt; see the notes after the results.", "structure": {"cell": {"a": 3.941, "c": 23.933}, "sites": [["Ge", "3a", 0, 0, 0], ["Ge", "3a", 0, 0, 0.17], ["Te", "3a", 0, 0, 0.5681], ["Se", "3a", 0, 0, 0.3864]], "relaxed_in": "r²SCAN+rVV10", "starting_structure": "a calculated one from the Alexandria database"}, "values": {"trapping_energy_eV": 0.0}, "ground_state": {"method": "r²SCAN+rVV10", "program": "our DFT code", "energy_above_hull_meV_per_atom": 85, "magnetic_order": "none"}, "notes_on_the_results": {"notes": ["The supercell has 48 atoms, and its images lie 11.4 Å apart. In that cell, at one mean-value k-point, away from Γ, VASP relaxed six starting distortions with PBEsol, in which none bound the hole, and then the likeliest of them with r²SCAN+rVV10. In r²SCAN+rVV10, at that k-point, the undistorted cell's highest filled orbital is 42% on Ge, 33% on Se and 25% on Te, counting only what lies within spheres about the atoms.", "No self-trapped hole was found. From the likeliest starting structure it spread too far to count as localised in both functionals, even when the forces that it exerts on the atoms were artificially increased. So the trapping energy is given as 0. A large polaron, wider than the cell, isn't ruled out.", "The remaining notes are on the crystal's structure and ground state.", "Another structure of this formula, one from the Materials Project in space group R-3m, whose strongest bonds, judged by their lengths, form a three-dimensional network, lies 11 meV per atom below the crystal.", "In r²SCAN+rVV10, a gap as narrow as this crystal's is often half the real one, or less."]}, "run_times": {"this_property": ["Our DFT code, r²SCAN single point, 2 runs (4 atoms): 5 s (100 k-points) and 7 s (432 k-points) on 4 vCPUs (AMD EPYC).", "Our DFT code, r²SCAN single point with band energies, 5 runs (4 atoms, 256 k-points): from 6 s (bands at 23 k-points) to 10 s (bands at 152 k-points) on 4 vCPUs (AMD EPYC), summing to 36 s.", "Our DFT code, r²SCAN DFPT Γ-point phonons, permittivity and Born charges with their ground state (4 atoms, 256 k-points, 864-point k-mesh for the density and further k-points of its own for the field's response): 37 s on 16 vCPUs (AMD EPYC)."]}}